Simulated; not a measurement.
{"formula": "Cs2KNaSe2", "space_group": "Ibam", "property": "Bader charges", "method": {"name": "r²SCAN+rVV10, with Bader's analysis of the density", "program": "our DFT code", "known_error": "In our tests on over 100 crystals, our DFT code's and VASP's mean charges of an element differed by 0.01 e in the median, and by about 0.3 e at most, in perchlorates, where our DFT code's match a calculation with all the electrons."}, "notes": ["A Bader charge is not an oxidation state: in a salt it's usually smaller, and in an alloy it also counts how the atoms share the space.", "Our own script averages the atoms' charges, and gives any maximum of the density on a bond between two like atoms of a non-metal or metalloid to those atoms.", "The remaining notes are on the crystal's structure and ground state.", "The gap in r²SCAN+rVV10 is typically 20 to 30% too narrow, by our tests."], "values": {"mean_charges_e": {"Cs": 0.74, "K": 0.75, "Na": 0.82, "Se": -1.53}, "mean_basin_volumes_Å3": {"Cs": 41.5, "K": 21.2, "Na": 10.5, "Se": 49.4}}, "structure": {"cell": {"a": 7.313, "b": 16.366, "c": 7.18}, "sites": [["Cs", "8j", 0.2473, 0.3234, 0], ["K", "4a", 0, 0, 0.25], ["Na", "4b", 0.5, 0, 0.25], ["Se", "8j", 0.2251, 0.6048, 0]], "relaxed_in": "r²SCAN+rVV10", "starting_structure": "a calculated one from the Alexandria database"}, "ground_state": {"method": "r²SCAN+rVV10", "program": "our DFT code", "energy_above_hull_meV_per_atom": 21, "magnetic_order": "none"}, "run_times": {"this_property": ["Our DFT code, r²SCAN+rVV10 single point with Bader charges (12 atoms, 96 k-points): 42 s on 4 vCPUs (Intel Xeon)."]}}